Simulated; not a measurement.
{"series": "Loss of X from Ir(chd)X as a radical, in the gas", "what_changes": "the ligand X", "about": "These values are gathered from the members' own records, and the series may have further members that aren't given here. A pair of members is compared in the methods that have both. The methods disagree on it if two put it in opposite orders, each by more than any stated margin, and it's otherwise too close to tell if one is within that margin. Signs are counted likewise. A percentage is null where the mean size is within the margin. Agreement between methods doesn't show that they're right.", "quantities": [{"quantity": "the reaction's enthalpy at 298 K, in kJ/mol", "methods_and_checks": ["Single points, in Gaussian bases, on PBE0-D3(BJ) structures, with shared vibrational and spin–orbit terms. CCSD(T) is in a triple-zeta basis, with MP2's correction to quadruple zeta. A member may never have been made. The check that follows covers only the members that are marked as within it. On 30 measured transition metals' bond enthalpies (nearly all to F, Cl or methyl, and none of them to Zr or Hf), ωB97M-V is off by a mean of 18 kJ/mol (4.8%), and passes the marks that were set beforehand."], "members": [{"member": "IrCp(chd) (X = Cp)", "ωB97M-V": 534.1, "PBE0-D3(BJ)": 521.9, "r²SCAN-D4": 496.8, "ωB97M(2)": 560.2, "CCSD(T)": 527.2}, {"member": "Ir(MeCp)(chd) (X = MeCp, methylcyclopentadienyl)", "ωB97M-V": 528.4, "PBE0-D3(BJ)": 514.8, "r²SCAN-D4": 489.1, "ωB97M(2)": 556.4, "CCSD(T)": 524.6}, {"member": "Ir(EtCp)(chd) (X = EtCp, ethylcyclopentadienyl)", "ωB97M-V": 532.2, "PBE0-D3(BJ)": 517.6, "r²SCAN-D4": 491.0, "ωB97M(2)": 560.1, "CCSD(T)": 528.1}, {"member": "Ir(C5Me5)(chd) (X = C5Me5, pentamethylcyclopentadienyl)", "ωB97M-V": 532.6, "PBE0-D3(BJ)": 514.6, "r²SCAN-D4": 487.0, "ωB97M(2)": 564.9, "CCSD(T)": 532.0}, {"member": "Ir(allyl)(chd) (X = allyl, allyl)", "note": "The DFT code warned of allyl in CCSD(T) (reference not lowest), so that method's value is less sure.", "ωB97M-V": 406.7, "PBE0-D3(BJ)": 397.0, "r²SCAN-D4": 378.2, "ωB97M(2)": 423.8, "CCSD(T)": 398.3}, {"member": "Ir(acac)(chd) (X = acac, acetylacetonato)", "ωB97M-V": 500.3, "PBE0-D3(BJ)": 492.4, "r²SCAN-D4": 492.5, "ωB97M(2)": 516.2, "CCSD(T)": 496.1}, {"member": "Ir(hfac)(chd) (X = hfac, hexafluoroacetylacetonato)", "ωB97M-V": 532.5, "PBE0-D3(BJ)": 527.6, "r²SCAN-D4": 529.1, "ωB97M(2)": 549.0}, {"member": "Ir(thd)(chd) (X = thd, 2,2,6,6-tetramethyl-3,5-heptanedionato)", "ωB97M-V": 513.0, "PBE0-D3(BJ)": 503.9, "r²SCAN-D4": 502.2, "ωB97M(2)": 530.5}, {"member": "Ir(Me-amd)(chd) (X = Me-amd, N,N'-dimethylacetamidinato)", "note": "The DFT code warned of Me-amd in CCSD(T) (reference not lowest), so that method's value is less sure.", "ωB97M-V": 477.9, "PBE0-D3(BJ)": 466.5, "r²SCAN-D4": 452.0, "ωB97M(2)": 498.3, "CCSD(T)": 479.2}, {"member": "Ir(iPr-amd)(chd) (X = iPr-amd, N,N'-diisopropylacetamidinato)", "ωB97M-V": 497.6, "PBE0-D3(BJ)": 484.3, "r²SCAN-D4": 467.9, "ωB97M(2)": 517.4, "CCSD(T)": 497.4}], "agreement": {"margin": 4.0, "all methods": {"on_each_member's_sign": {"agree": 10, "disagree": 0}, "on_each_pair's_order": {"agree": 27, "disagree": 10, "too_close_to_tell": 8}}, "PBE0-D3(BJ) against ωB97M-V": {"on_each_member's_sign": {"agree": 10, "disagree": 0}, "on_each_pair's_order": {"agree": 36, "disagree": 0, "too_close_to_tell": 9}, "mean_difference": -11.5, "mean_absolute_difference_as_percent_of_the_mean_size": 2.3, "mean_absolute_difference_in_changes_between_members_as_percent_of_their_mean_size": 11.0}, "r²SCAN-D4 against ωB97M-V": {"on_each_member's_sign": {"agree": 10, "disagree": 0}, "on_each_pair's_order": {"agree": 29, "disagree": 5, "too_close_to_tell": 11}, "mean_difference": -27.0, "mean_absolute_difference_as_percent_of_the_mean_size": 5.3, "mean_absolute_difference_in_changes_between_members_as_percent_of_their_mean_size": 43.6}, "ωB97M(2) against ωB97M-V": {"on_each_member's_sign": {"agree": 10, "disagree": 0}, "on_each_pair's_order": {"agree": 35, "disagree": 1, "too_close_to_tell": 9}, "mean_difference": 22.1, "mean_absolute_difference_as_percent_of_the_mean_size": 4.4, "mean_absolute_difference_in_changes_between_members_as_percent_of_their_mean_size": 17.0}, "CCSD(T) against ωB97M-V": {"on_each_member's_sign": {"agree": 8, "disagree": 0}, "on_each_pair's_order": {"agree": 22, "disagree": 0, "too_close_to_tell": 6}, "mean_difference": -3.36, "mean_absolute_difference_as_percent_of_the_mean_size": 0.7, "mean_absolute_difference_in_changes_between_members_as_percent_of_their_mean_size": 8.7}}}]}